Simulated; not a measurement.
{"subject": "Segregation of S in place of Al to the coincidence interface of Al3Sc(111) with Ru(0001)", "series": ["Guests in place of Al at the coincidence interface of Al3Sc(111) with Ru(0001), in which the guest changes", "S in place of Al at the interfaces of Al3Sc (L12), in which the other material or the faces that meet changes"], "method": "Plane-wave PAW r²SCAN, at a cutoff of 450 eV, with no spin–orbit coupling, zero-point energy or entropy. The periodic cell has 124 sites and one guest for every 0.87 nm² of the interface, 10.0 Å from its images. Its size is fixed, and its second interface, whose atoms are held, is 14.1 Å away across the Al3Sc. The learned potential PET-MAD proposed forms at the interface from 48 starts. r²SCAN relaxed 7 of those forms, mostly the likeliest to be lowest. The perfect crystal, in a cell of 108 sites, was searched likewise. Throughout, the perfect crystal included, the guest replaces one Al atom. It may prefer another sort of site, which isn't compared here. A guest beside a vacancy wasn't tried, and a large one may lie lower there. Nor was it tried on the sites of the Ru or inside that, where it may lie lower. Relaxations ran to 0.015 eV/Å, looser than the program's default, on 4 k-points with a Gaussian smearing of 0.25 eV. Each energy is a single point on 27 k-points, at a smearing of 0.15 eV, with a search for lower electronic states, extrapolated to no smearing. In those the program solves a few k-points and interpolates to the rest, which isn't its default, and the search's trials take a coarser mesh. The other cells' meshes are about as dense. The other methods are such single points on r²SCAN's lowest structures, scaled to their own volume of Al3Sc: PBEsol (360 eV, lengths × 0.9961) and RPBE (360 eV, lengths × 1.0128). Neighbours are an element's atoms up to 1.25 times as far as its nearest. A segregation energy is a form's energy less that of the guest's lowest form in the perfect crystal, so a negative one means that the interface binds it. Whether the guest would dissolve or precipitate isn't tested.", "known_errors": "In our tests on 6 cases at interfaces, twice the area moved the lowest segregation energy by 0.04 eV on average (8% of the mean size, and at most 0.11 eV), and the change in the work of separation by 0.07 eV on average (8% of the mean size, and at most 0.18 eV). Harder searches on other potentials found a form over 0.05 eV lower, in the bulk or at the interface, in none of 20 random cases, and on the faces in 4 of 20. None of those tests had a compound wire or SiO2. ", "lab_check": "Too few measurements could be compared to pass or fail our segregation energies at interfaces. Against the only one, a loosely measured enthalpy at Al's interface with Al₂O₃, r²SCAN bound the guest too weakly, by 57% of the measured size.", "clean_interface": {"method": "r²SCAN", "surface_cells_of_wire_and_partner": [3, 13], "angle_between_their_shortest_lattice_vectors_deg": 16.1, "wire_strain_percent": 0, "partner_principal_strains_percent": [2.7, 2.7], "wire_thickness_A": 14.1, "partner_thickness_A": 8.5, "wire_atoms_in_a_full_layer": 12, "wire_atoms_added_at_the_interface": 0, "wires_outer_layers": [{"atoms": 12, "spacing_from_the_partners_first_layer_A": 2.17}], "pairs_across_the_interface": {"Al-Ru": {"shortest_A": 2.42, "within_3.2_A": {"pairs_per_nm2": 31.1, "mean_A": 2.71}}, "Sc-Ru": {"shortest_A": 2.45, "within_3.79_A": {"pairs_per_nm2": 15.0, "mean_A": 3.11}}}, "work_of_separation_J_m2": 3.97, "work_of_parting_one_layer_within_the_wire_J_m2": 2.54, "found_by": "learned potentials' searches over translations and the number of the wire's formula units, with the lowest forms relaxed in r²SCAN. The orientation and termination were chosen, and the interface was kept sharp."}, "doubts": ["Some of these results are doubtful; see the notes after them."], "in_the_perfect_crystal": [{"form": "in place of Al", "r²SCAN": {"site_without_the_guest": {"neighbours": "4 Sc at a mean 2.89 Å and 8 Al at a mean 2.89 Å", "Voronoi_volume_A3": 17.1}, "guest_off_that_site_A": 0.51, "guest_to_neighbours_A": {"Al": [2.64, 2.64, 2.65, 2.65], "Sc": [2.81, 2.82, 2.82, 2.84]}, "guest_Voronoi_volume_A3": 17.0, "largest_move_of_the_host_A": 0.12, "guest_Bader_charge_e": -1.68}}], "at_the_interface": [{"form": "in place of Al, 1.5 Å from the plane", "such_places_per_nm2": 3.46, "r²SCAN": {"site_without_the_guest": {"neighbours": "3 Ru at a mean 2.69 Å, 6 Al at a mean 2.95 Å and 3 Sc at a mean 2.89 Å", "Voronoi_volume_A3": 16.4}, "guest_off_that_site_A": 0.99, "guest_to_neighbours_A": {"Ru": [2.51], "Sc": [2.62, 2.7, 2.73], "Al": [2.69, 2.69, 2.79, 2.88, 3.13, 3.33]}, "guest_Voronoi_volume_A3": 16.2, "largest_move_of_the_host_A": 0.69, "guest_Bader_charge_e": -1.49, "segregation_energy_eV": -1.03}}, {"form": "in place of Al, 1.4 Å from the plane", "such_places_per_nm2": 3.46, "r²SCAN": {"site_without_the_guest": {"neighbours": "3 Ru at a mean 2.71 Å, 6 Al at a mean 2.90 Å and 3 Sc at a mean 2.96 Å", "Voronoi_volume_A3": 16.5}, "guest_off_that_site_A": 0.83, "guest_to_neighbours_A": {"Ru": [2.47], "Sc": [2.57, 2.63, 2.67], "Al": [2.77, 2.84, 2.93, 2.98, 3.13, 3.14]}, "guest_Voronoi_volume_A3": 16.3, "largest_move_of_the_host_A": 0.67, "guest_Bader_charge_e": -1.39, "segregation_energy_eV": -0.9}}, {"form": "in place of Al, 3.3 Å from the plane", "such_places_per_nm2": 3.46, "r²SCAN": {"site_without_the_guest": {"neighbours": "8 Al at a mean 2.91 Å and 4 Sc at a mean 2.89 Å", "Voronoi_volume_A3": 17.3}, "guest_off_that_site_A": 0.83, "guest_to_neighbours_A": {"Al": [2.52, 2.52, 2.99], "Sc": [2.56, 2.63, 2.77, 2.9]}, "guest_Voronoi_volume_A3": 17.2, "largest_move_of_the_host_A": 0.8, "guest_Bader_charge_e": -1.66, "segregation_energy_eV": -0.61}}, {"form": "in place of Al, 3.5 Å from the plane", "such_places_per_nm2": 3.46, "r²SCAN": {"site_without_the_guest": {"neighbours": "4 Sc at a mean 2.86 Å and 8 Al at a mean 2.92 Å", "Voronoi_volume_A3": 17.1}, "guest_off_that_site_A": 0.48, "guest_to_neighbours_A": {"Al": [2.64, 2.67, 2.8, 2.8, 3.27], "Sc": [2.68, 2.7, 2.72, 2.73]}, "guest_Voronoi_volume_A3": 16.7, "largest_move_of_the_host_A": 0.25, "guest_Bader_charge_e": -1.64, "segregation_energy_eV": -0.55}}, {"form": "in place of Al, 3.5 Å from the plane (the roomiest site)", "such_places_per_nm2": 3.46, "r²SCAN": {"site_without_the_guest": {"neighbours": "8 Al at a mean 2.92 Å and 4 Sc at a mean 2.90 Å", "Voronoi_volume_A3": 17.5}, "guest_to_neighbours_A": {"Sc": [2.63, 2.67, 2.75, 2.8], "Al": [2.93, 2.95, 2.97, 2.99, 3.04, 3.04, 3.31, 3.37]}, "guest_Voronoi_volume_A3": 17.8, "largest_move_of_the_host_A": 0.33, "guest_Bader_charge_e": -1.42, "segregation_energy_eV": -0.5}}, {"form": "in place of Al, 0.8 Å from the plane (the tightest site)", "such_places_per_nm2": 3.46, "r²SCAN": {"site_without_the_guest": {"neighbours": "3 Ru at a mean 2.74 Å, 6 Al at a mean 2.92 Å and 3 Sc at a mean 2.93 Å", "Voronoi_volume_A3": 16.2}, "guest_off_that_site_A": 1.08, "guest_to_neighbours_A": {"Ru": [2.37, 2.4, 2.93], "Al": [2.52, 2.65], "Sc": [2.61, 2.68, 2.85]}, "guest_Voronoi_volume_A3": 15.8, "largest_move_of_the_host_A": 0.85, "guest_Bader_charge_e": -1.3, "segregation_energy_eV": -0.28}}], "lowest_form": {"segregation_energy_eV": {"r²SCAN": -1.03, "PBEsol": -0.95, "RPBE": -0.85}, "agreement": "The methods agree on the sign. In r²SCAN, PBEsol and RPBE the interface binds the guest. They span 0.18 eV, or 17% of the largest."}, "cohesion": {"method": "The cell is parted between its two materials by 13 Å of vacuum, with a dipole correction, and relaxed. The change in the work of separation is the guest's energy on the faces less that in its lowest form at the interface (Rice and Wang's measure), so a positive one strengthens it and a negative one embrittles it. This is ideal brittle parting, with no plasticity, and it matters only as far as the guest gathers there. r²SCAN relaxed 5 of the potential's forms on the faces. The two materials stay joined at the cell's second interface.", "lab_check": "This sort missed its lab check, of the sign of a guest's effect on adhesion. With the guest in the lowest form that counted on either face, r²SCAN (in some cases r²SCAN+rVV10) had the right sign in 12 of 13 cases where it lowers a measured adhesion, and in 6 of 11 where it raises one (3 of 11 before we found values on oxides' faces unsound, and stopped counting them). With the guest kept on the wire's face those were 9 of 13 and 9 of 11. Most of the measurements are loose, and a bare face can be far more reactive than a real one.", "doubts": ["Some of these results are doubtful; see the notes after them."], "with_the_guest_on_the_face_of_the_wire": {"form": "1.6 Å beyond the outermost plane of the face of Al3Sc, with one Al site left empty 3.5 Å away", "r²SCAN": {"site_without_the_guest": {"neighbours": "6 Al at a mean 2.91 Å and 3 Sc at a mean 2.94 Å"}, "guest_off_that_site_A": 3.54, "guest_to_neighbours_A": {"Al": [2.31, 2.38], "Sc": [2.44]}, "largest_move_of_the_host_A": 0.23, "guest_Bader_charge_e": -1.53, "change_in_work_function_eV": 0.02, "segregation_energy_eV": -2.14}, "change_in_work_of_separation_eV_per_guest": {"r²SCAN": -1.11, "PBEsol": -0.69, "RPBE": -1.09}, "at_this_coverage": {"r²SCAN": {"J_m2": -0.2, "percent_of_the_clean_work": -5.2}}, "agreement": "The methods agree on the sign. In r²SCAN, PBEsol and RPBE it lowers the work of this parting, which isn't the easiest. They span 0.42 eV, or 38% of the largest."}, "with_the_guest_on_the_face_of_the_other_material": {"form": "1.6 Å beyond the outermost plane of the face of Ru, with one Al site left empty on the other face", "r²SCAN": {"site_without_the_guest": {"neighbours": "6 Al at a mean 2.91 Å and 3 Sc at a mean 2.94 Å"}, "guest_to_neighbours_A": {"Ru": [2.29, 2.3, 2.3]}, "largest_move_of_the_host_A": 0.22, "guest_Bader_charge_e": -0.53, "change_in_work_function_eV": 0.1, "segregation_energy_eV": -2.44}, "change_in_work_of_separation_eV_per_guest": {"r²SCAN": -1.41, "PBEsol": -1.18, "RPBE": -1.3}, "at_this_coverage": {"r²SCAN": {"J_m2": -0.26, "percent_of_the_clean_work": -6.6}}, "agreement": "The methods agree on the sign. In r²SCAN, PBEsol and RPBE it lowers the work of separation of the interface. They span 0.23 eV, or 16% of the largest."}, "notes_on_the_results": {"doubts": ["The clean Al3Sc parts more easily within itself, so this isn't where the joint would break, and its own atoms may also gain by staying on the other face."]}}, "structure": {"about": "The lowest form at the interface, relaxed in r²SCAN, in Å, from the guest outwards. The interface is normal to z.", "cell": [[8.669, 5.005, 0.0], [-8.669, 5.005, 0.0], [0.0, 0.0, 22.54]], "atoms": "S 0.00 0.00 0.00; Ru -0.10 -0.09 2.51; Sc -2.60 0.02 0.28; Al 1.50 -0.60 -2.15; Al -1.44 -0.61 -2.19; Sc -0.01 1.90 -1.92; Sc 2.69 0.31 0.31; Al -1.22 -2.47 0.47; Al 1.59 -2.35 0.46; Al 1.28 2.80 0.56; Al -1.76 2.80 0.45; Al 0.04 -3.08 -2.02; Ru 1.91 1.78 2.66; Ru 2.55 -0.97 2.55; Ru -0.67 2.62 2.61; Ru 0.47 -2.82 2.57; Ru -2.80 0.79 2.62; Ru -2.21 -1.96 2.61; Al -2.89 1.91 -1.97; Al 2.90 1.95 -2.00; Sc 0.04 -1.35 -4.41; Sc -2.85 -3.08 -2.00; Sc 2.91 -3.10 -2.02; Al -1.40 1.17 -4.39; Al 1.47 1.17 -4.39; Al -4.30 -0.60 -1.99; Al 4.34 -0.58 -1.98; Al -4.16 -2.39 0.51; Ru 0.33 1.37 4.65; Sc -0.01 -4.85 0.27; Al 4.22 -2.39 0.48; Ru 1.00 -1.28 4.62; Ru -1.67 -0.48 4.65; Ru 4.52 1.07 2.58; Al -2.87 -1.37 -4.42; Al 2.93 -1.36 -4.41; Ru -4.80 -1.19 2.57; Ru 3.00 0.60 4.68; Ru -2.32 2.23 4.67; Al 0.03 3.65 -4.37; Al 5.69 0.17 0.49; Ru -1.04 -3.17 4.65; Al -5.72 0.06 0.47; Al -1.42 -3.85 -4.38; Al 1.49 -3.85 -4.38; Ru 5.29 -1.58 2.54; Ru 2.32 3.33 4.67; Ru -5.44 1.44 2.58; Ru -0.35 4.15 4.64; Al -4.29 1.15 -4.37; Al 4.36 1.16 -4.37; Ru 3.69 -2.04 4.67; Ru 1.66 -3.97 4.65; Ru -4.34 0.27 4.68; Ru -3.72 -2.43 4.68; Ru -0.10 -0.18 6.73; Al 0.05 0.41 -6.75; Ru 1.86 1.75 6.74; Al -1.41 -2.10 -6.76; Ru -0.79 2.55 6.73; Al 1.50 -2.10 -6.77; Ru 2.56 -0.92 6.74; Ru 0.57 -2.84 6.69; Ru -2.79 0.64 6.72; Ru 5.65 -0.08 4.66; Sc -5.75 -1.34 -4.36; Sc -2.84 0.41 -6.76; Ru -2.14 -2.04 6.73; Sc 5.81 -1.35 -4.37; Sc 2.94 0.41 -6.77; Al -1.38 2.91 -6.74; Al -7.20 -0.59 -2.01; Al 7.20 -0.60 -2.02; Al 1.49 2.91 -6.75; Ru 7.20 0.36 2.55; Ru -7.39 -0.49 2.56; Sc 0.05 -4.60 -6.75; Ru 4.52 1.03 6.75; Al -4.29 -2.10 -6.76; Al 4.39 -2.09 -6.76; Ru -4.84 -1.31 6.74; Ru 5.22 -1.63 6.74; Ru -5.45 1.40 6.73; Al -5.73 0.42 -6.73; Ru 0.26 1.32 8.80; Al 5.83 0.41 -6.75; Ru -1.67 -0.53 8.81; Ru 1.09 -1.44 8.84; Al -1.40 -0.35 -9.11; Al 1.52 -0.35 -9.14; Ru -0.97 -3.15 8.75; Sc 0.08 2.13 -9.12; Ru -2.39 2.14 8.81; Ru 2.98 0.60 8.88; Al 0.05 -2.86 -9.12; Ru -0.47 4.07 8.75; Ru 2.15 3.25 8.84; Ru 3.71 -2.12 8.80; Al -2.82 2.13 -9.13; Ru -4.34 0.19 8.81; Ru 7.20 0.29 6.70; Ru -3.71 -2.41 8.80; Al 2.96 2.15 -9.15; Sc -2.85 -2.86 -9.12; Sc 2.97 -2.84 -9.12; Al -4.25 -0.34 -9.10; Ru -7.49 -0.54 6.70; Al 4.39 -0.35 -9.14; Ru 5.69 -0.01 8.84; Al -1.28 1.40 10.91; Al 1.61 1.50 10.92; Sc -0.04 -1.06 11.11; Ru -6.97 0.89 8.75; Al -2.87 -1.12 10.91; Al 2.88 -1.03 10.92; Al -7.16 -0.33 -9.10; Al 1.45 -3.43 11.06; Al 7.32 -0.36 -9.10; Al 0.25 3.94 11.06; Al -1.44 -3.71 11.06; Al -4.26 1.52 10.91; Al 4.44 1.33 10.92; Sc -5.62 -0.96 11.11; Sc 5.93 -1.18 11.11"}, "notes_on_the_results": {"doubts": ["In its lowest form at the interface the two sides have sheared by 0.4 Å, which one atom couldn't do to a wide interface, so its energy depends on the cell's coverage."]}, "run_times": ["relaxations with the learned potential PET-MAD, which propose the guest's sites, 3 runs (108 to 124 atoms): 105 to 337 s each on 16 vCPUs (AMD EPYC).", "r²SCAN relaxation, 23 runs (108 to 124 atoms): 62 to 751 s each on 8 vCPUs (AMD EPYC, AMD EPYC 9755, Intel Xeon).", "r²SCAN single point, with a search for lower electronic states, in the DFT code, 2 runs (108 atoms): 221 to 513 s each on 8 vCPUs (AMD EPYC, Intel Xeon).", "PBEsol stresses of the perfect crystal, for its lattice, in the DFT code (4 atoms): 5 s on 16 vCPUs (AMD EPYC).", "PBEsol single point, with a search for lower electronic states, in the DFT code, 2 runs (108 atoms): 69 to 75 s each on 8 vCPUs (AMD EPYC).", "RPBE stresses of the perfect crystal, for its lattice, in the DFT code (4 atoms): 5 s on 16 vCPUs (AMD EPYC).", "RPBE single point, with a search for lower electronic states, in the DFT code, 2 runs (108 atoms): 100 to 133 s each on 8 vCPUs (AMD EPYC, Intel Xeon).", "r²SCAN single point, with a search for lower electronic states, in the DFT code, 8 runs (124 atoms): 518 to 1,582 s each on 16 vCPUs (AMD EPYC, AMD EPYC 9755, Intel Xeon, Intel Xeon 6975P-C).", "PBEsol single point, with a search for lower electronic states, in the DFT code, 3 runs (124 atoms): 132 to 505 s each on 16 vCPUs (AMD EPYC, AMD EPYC 9755, Intel Xeon).", "RPBE single point, with a search for lower electronic states, in the DFT code, 3 runs (124 atoms): 222 to 288 s each on 16 vCPUs (AMD EPYC).", "r²SCAN single point, with a search for lower electronic states, in the DFT code (124 atoms): 45 s on one H200.", "r²SCAN single point, with a search for lower electronic states, in the DFT code (124 atoms): 49 s on one H100.", "PBEsol single point, with a search for lower electronic states, in the DFT code (124 atoms): 22 s on one H200.", "RPBE single point, with a search for lower electronic states, in the DFT code (124 atoms): 21 s on one H200.", "PBEsol single point, with a search for lower electronic states, in the DFT code (124 atoms): 23 s on one H100.", "RPBE single point, with a search for lower electronic states, in the DFT code (124 atoms): 23 s on one H100."]}